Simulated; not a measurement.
{"formula": "Sr2MgH6", "space_group": "P-3m1", "property": "Seebeck coefficient against doping and temperature", "of": {"carriers": "holes"}, "method": {"name": "Boltzmann equation at a constant relaxation time, on HSE06's bands with spin–orbit coupling, as our own script fitted them to its levels and r²SCAN's", "program": "The DFT code and BoltzTraP2 26.3.1", "known_error": "In our only tests with gaps over 1 eV in r²SCAN, on three oxides and TiCoSb, whose gaps reach 2.2 eV, it fell short of all 14 measured coefficients, typically by a third."}, "notes": ["BoltzTraP2 interpolated the bands from 303 k-points that symmetry leaves distinct, and misses further points near the edges by about 1 meV.", "Each mass is that of one parabolic band with as many holes and the same conductivity or Seebeck coefficient.", "The values without an axis are for grains of all orientations side by side.", "While one sign of carrier conducts, the coefficient depends on how the relaxation time changes with energy, and not on its length. The second set of values has scattering in proportion to the density of states, which in doped crystals missed measurements by more, nearly always falling short, and sometimes had the wrong sign.", "The highest power factor is sought among the dopings of 10¹⁷ to 10²¹ per cm³ that give the coefficient the carriers' own sign, and leave the Fermi level within 0.5 eV of the gap.", "Doping only moves the Fermi level in the static crystal's bands, which is crude at 10²¹ per cm³. Phonon drag and polarons are left out, and whether the crystal can be so doped or so heated isn't calculated.", "The remaining notes are on the crystal's structure and ground state.", "The gap in r²SCAN is typically 20 to 30% too narrow, by our tests."], "values": {"net_doping_per_cm3": [1e+18, 1e+19, 1e+20, 1e+21], "seebeck_coefficient_microvolt_per_K": {"300 K": [622, 424, 228, 56], "600 K": [687, 488, 291, 101], "900 K": [726, 528, 330, 139]}, "seebeck_coefficient_with_scattering_by_density_of_states_microvolt_per_K": {"300 K": [592, 394, 207, 48], "600 K": [668, 470, 273, 82], "900 K": [702, 503, 305, 109]}, "seebeck_coefficient_by_axis_microvolt_per_K": {"a": {"300 K": [613, 415, 220, 52], "600 K": [678, 480, 282, 92], "900 K": [714, 515, 317, 124]}, "c": {"300 K": [626, 428, 231, 57], "600 K": [690, 492, 294, 104], "900 K": [730, 532, 334, 144]}}, "conductivity_over_relaxation_time_1e18_per_ohm_m_s": {"300 K": [0.037, 0.37, 3.6, 33], "600 K": [0.034, 0.34, 3.4, 31], "900 K": [0.032, 0.32, 3.2, 29]}, "conductivity_over_relaxation_time_by_axis_1e18_per_ohm_m_s": {"a": {"300 K": [0.015, 0.15, 1.5, 12], "600 K": [0.014, 0.14, 1.3, 12], "900 K": [0.012, 0.12, 1.2, 10]}, "c": {"300 K": [0.079, 0.79, 7.9, 74], "600 K": [0.076, 0.76, 7.5, 70], "900 K": [0.071, 0.71, 7.1, 66]}}, "fermi_level_below_the_valence_band_top_eV": {"300 K": [-0.12, -0.06, 0.0, 0.13], "600 K": [-0.3, -0.18, -0.06, 0.12], "900 K": [-0.49, -0.31, -0.13, 0.1]}, "conductivity_mass_in_electron_masses": {"300 K": [0.77, 0.77, 0.78, 0.86], "600 K": [0.82, 0.82, 0.83, 0.91], "900 K": [0.89, 0.89, 0.89, 0.97]}, "seebeck_mass_in_electron_masses": {"300 K": [2.7, 2.7, 2.6, 1.9], "600 K": [2.2, 2.2, 2.2, 1.8], "900 K": [2.0, 2.0, 2.0, 1.8]}, "highest_power_factor_over_relaxation_time_1e10_W_per_m_K2_s": {"300 K": 21, "600 K": 40, "900 K": 58}, "doping_at_that_power_factor_per_cm3": {"300 K": 2e+20, "600 K": 4e+20, "900 K": 7e+20}, "seebeck_coefficient_at_that_power_factor_microvolt_per_K": {"300 K": 165, "600 K": 171, "900 K": 172}, "gap_of_these_bands_eV": 3.72}, "structure": {"cell": {"a": 5.471, "c": 4.187}, "sites": [["Sr", "2d", "1/3", "2/3", 0.2636], ["Mg", "1a", 0, 0, 0], ["H", "6i", 0.1767, 0.8233, 0.7652]], "relaxed_in": "r²SCAN", "starting_structure": "a calculated one from the Materials Project"}, "ground_state": {"method": "r²SCAN", "program": "dft", "energy_above_hull_meV_per_atom": 5, "magnetic_order": "none"}, "notes_on_the_results": {"notes": ["The bands are r²SCAN's, corrected by a fit to HSE06's own levels at 60 k-points. Near the edges the fit misses a point that is left out of it by about 1 meV, on average.", "The bands have a gap of 3.72 eV, against a gap of 3.31 eV in r²SCAN with spin–orbit coupling.", "Within 0.3 eV of their top, the valence bands have maxima at K (2 valleys) and at M (3 valleys). Valleys with a barrier of under 15 meV between them count as one."]}, "run_times": {"this_property": ["r²SCAN+SOC single point with band energies, 4 runs (9 atoms, 150 k-points): from 6 s (bands at 20 k-points) to 8 s (bands at 119 k-points) on 16 vCPUs (AMD EPYC), summing to 29 s.", "r²SCAN+SOC single point with band energies (9 atoms, 150 k-points, bands at 12 k-points): 11 s on 4 vCPUs (AMD EPYC).", "Gaussian-process model of a hybrid's correction to the bands, 3 runs: 1 to 2 s each on 4 vCPUs (AMD EPYC), summing to 4 s.", "HSE06+SOC single point with band energies, 2 runs (9 atoms, 60 k-points, light settings): 38 s (bands at 20 k-points) and 39 s (bands at 28 k-points) on 16 vCPUs (AMD EPYC).", "BoltzTraP2, band interpolation and Boltzmann transport (9 atoms, 6 bands, 303 irreducible k-points): 7 s on 4 vCPUs (AMD EPYC).", "BoltzTraP2, band interpolation and search for valleys (9 atoms, 6 bands, 303 irreducible k-points): 5 s on 4 vCPUs (AMD EPYC).", "Together these used 30 vCPU-minutes."]}}